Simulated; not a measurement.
{"formula": "Mg2PtSn2", "space_group": "C2/m", "property": "electric field gradients and quadrupole couplings", "method": {"name": "r²SCAN", "program": "dft", "known_error": "These runs use's own PAW data, which differ from the ground state's."}, "notes": ["The gradients are for atoms at rest. Vzz is the tensor's principal value of largest size. A coupling is the size of eQVzz/h, for the isotope's tabulated quadrupole moment Q (Stone, IAEA, INDC(NDS)-0833, 2021). A site's number counts its element's sites in the structure's order.", "Spin–orbit coupling is left out, which can move the gradients at and beside Pt and Sn. In our tests it moved some heavy elements' by next to nothing, and Bi's in Bi₂Se₃ by over half.", "We haven't compared a gradient at Pt with measurement, so the known error doesn't cover it.", "The remaining notes are on the crystal's structure and ground state.", "r²SCAN puts grey tin, the reference for Sn, about 0.1 eV per atom too far below white tin, the metal (against the real difference in Mehl et al., arXiv:2010.07168). So a metal's formation energy can be about 0.1 eV too high for each Sn atom, as our fit to measured intermetallics also finds, with a wide scatter. That changes its energy above the hull only where elemental Sn is a competing phase."], "caution": "Some of these results are doubtful; see the notes after them.", "values": {"sites": {"Mg1": {"Vzz_1e21_V_per_m2": -2.0, "asymmetry": 0.74, "isotope": "25Mg", "quadrupole_coupling_size_MHz": 9.64, "highest_NQR_line_MHz": 2.66}, "Mg2": {"Vzz_1e21_V_per_m2": 1.4, "asymmetry": 0.29, "isotope": "25Mg", "quadrupole_coupling_size_MHz": 6.74, "highest_NQR_line_MHz": 1.99}, "Pt": {"Vzz_1e21_V_per_m2": -12.6, "asymmetry": 0.38, "Vzz_axis": "at 51° to its shortest bond (to Sn)"}, "Sn1": {"Vzz_1e21_V_per_m2": 13.5, "asymmetry": 0.42}, "Sn2": {"Vzz_1e21_V_per_m2": -12.1, "asymmetry": 0.24}}}, "structure": {"cell": {"a": 9.764, "b": 4.186, "c": 11.518, "beta": 110.74}, "sites": [["Mg", "4i", -0.0259, 0, 0.302], ["Mg", "4i", 0.1892, 0, 0.1543], ["Pt", "4i", 0.3053, 0, 0.6837], ["Sn", "4i", 0.3405, 0, 0.4541], ["Sn", "4i", 0.4544, 0, 0.104]], "relaxed_in": "r²SCAN", "starting_structure": "a guess, made by putting other elements into a known structure and scaling its cell"}, "ground_state": {"method": "r²SCAN", "program": "dft", "energy_above_hull_meV_per_atom": 80, "magnetic_order": "none"}, "notes_on_the_results": {"notes": ["By Löwdin's projections in the DFT code, Pt's d orbitals hold 9.25 electrons, and dxy + dx²−y² − (dxz + dyz)/2 − dz² is +0.06, with z along the axis of Vzz. These counts move charge from anions to cations, so they compare only between sites with like neighbours, and to about 0.03 electron. A positive imbalance makes Vzz more positive, but uneven p orbitals, which aren't counted, often outweigh it.", "The gradient at Pt is what is left of large parts that cancel.", "At Mg1, Mg2, Sn1 and Sn2, a coarser mesh of k-points may change the gradient by up to a quarter, or by 0.04 × 10²¹ V/m² where it is small.", "The remaining notes are on the crystal's structure and ground state.", "The crystal's relaxation moved far from the starting structure."]}, "run_times": {"this_property": ["r²SCAN single point with electric field gradients (10 atoms, 1,920 k-points): 96 s on 16 vCPUs (Intel Xeon).", "r²SCAN single point with electric field gradients on a coarser k-mesh as a check (10 atoms, 972 k-points): 1.8 min on 4 vCPUs (Intel Xeon).", "r²SCAN single point (10 atoms, 432 k-points): 16 s on 16 vCPUs (AMD EPYC).", "Together these used 37 vCPU-minutes."]}}